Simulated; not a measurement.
{"formula": "Tm(OH)2Cl", "space_group": "Pnma", "property": "orbital make-up of the electronic states", "method": {"name": "r²SCAN+rVV10, with Löwdin's projections of the states", "program": "our DFT code", "known_error": "In our tests on 61 crystals, our DFT code and VASP agreed within 0.05 eV on a centre and 1 point on a share nine times in ten, but another choice of orbitals often changes a share by 10 to 60% of itself, and typically moves a centre by 0.1 eV, or by 0.3 for an early metal's d and 0.7 for a metal's p."}, "notes": ["Our DFT code projects the states on free atoms' orbitals, made orthogonal by Löwdin's method, and our own script averages over energy, so counts and shares are approximate.", "A shell's centre is the mean energy of the middle 80% of its filled states, over all its element's atoms, and its marks are the means around their 10% and 90% points. Its count includes its share of the bonds, so a formally empty shell has one too.", "What a shell has below the lowest energy that is counted, as in the 2s bands of N, O and F, is left out, so its count can be short.", "Energies are from the valence-band top, and states are counted down to −12 eV. A shell may have gaps between its marks, so its centre is a mean and needn't be a level. Weight in a distant band can pull a mark far out, and the centre too.", "The shares of the highest filled and the lowest empty state are means over any states that are degenerate with them. Those within 0.3 eV can differ, since a flatter band nearby can outweigh that state.", "The rest of the states lies in shells that aren't named, such as most elements' outer s, or in no orbital, as between the atoms. Most metals' empty p shells aren't projected on, so their neighbours' counts and shares take in part of that weight.", "The d shell of Tm is wide enough to take in part of the neighbours' states, so its weight in the filled states can be too high.", "The remaining notes are on the crystal's structure and ground state.", "Tm is calculated as trivalent, with its 4f electrons held in the core, so their moment and levels are left out. Its PAW file is pslibrary's, regenerated with an added f projector that was set by agreement with VASP.", "Tm's empty 4f level may really lie below the conduction band, and narrow the gap.", "The gap in r²SCAN+rVV10 is usually too narrow, unless a real 4f level lies inside it."], "values": {"filled_shells": {"Tm 5d": {"electrons_per_atom": 1.2, "centre_eV": -3.05, "lower_mark_eV": -6.0, "upper_mark_eV": -1.3}, "O 2p": {"electrons_per_atom": 5.0, "centre_eV": -3.01, "lower_mark_eV": -6.0, "upper_mark_eV": -1.0}, "H 1s": {"electrons_per_atom": 0.3, "centre_eV": -5.7, "lower_mark_eV": -6.4, "upper_mark_eV": -3.8}, "Cl 3p": {"electrons_per_atom": 5.5, "centre_eV": -1.49, "lower_mark_eV": -3.0, "upper_mark_eV": -0.5}}, "shares_within_0.3_eV_of_the_valence_band_top_percent": {"Cl 3p": 75, "O 2p": 24, "Tm 5d": 1, "the rest": 1}, "shares_within_0.3_eV_of_the_conduction_band_bottom_percent": {"Tm 5d": 74, "H 1s": 6, "O 2p": 3, "Cl 3p": 2, "the rest": 14}, "shares_of_the_highest_filled_state_percent": {"Cl 3p": 68, "O 2p": 30, "Tm 5d": 1, "the rest": 1}, "shares_of_the_lowest_empty_state_percent": {"Tm 5d": 73, "H 1s": 7, "O 2p": 3, "Cl 3p": 1, "the rest": 17}}, "structure": {"cell": {"a": 12.533, "b": 3.511, "c": 6.114}, "sites": [["Tm", "4c", 0.054, 0.25, 0.2495], ["O", "4c", 0.0464, 0.25, 0.6309], ["O", "4c", 0.4197, 0.25, 0.5006], ["H", "4c", 0.1176, 0.25, 0.6928], ["H", "4c", 0.3463, 0.25, 0.4506], ["Cl", "4c", 0.2866, 0.25, 0.8913]], "relaxed_in": "r²SCAN+rVV10", "starting_structure": "a measured one from the Crystallography Open Database"}, "ground_state": {"method": "r²SCAN+rVV10", "program": "our DFT code", "energy_above_hull_meV_per_atom": 0, "magnetic_order_without_4f_moments": "none"}, "run_times": {"this_property": ["Our DFT code, r²SCAN+rVV10 single point with density of states (24 atoms, 84 k-points, 720-point k-mesh for the density of states): 27 s on 16 vCPUs (AMD EPYC)."]}}